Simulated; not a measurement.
{"material": "amorphous SiO₂/largely crystalline HfO₂ with an oxide layer of 75% Gd and 25% Li", "family": "dipole layers between amorphous silica and largely crystalline hafnia", "design": {"dopant": "Gd", "codopant": "Li", "share": 25}, "added_cations_1e14_per_cm2": {"Gd": 5.44, "Li": 1.81}, "method": "Learned potentials made this structure. NEP89 quenched the two films, and PET-MAD relaxed them, and then, with every mass set to 25 u, melted the middle of the stack at 5000 K, held it at 3200 K for 4.5 ps, cooled it to 1400 K in 9 ps and then to 100 K, and relaxed it. r²SCAN in VASP at 420 eV (PAW, Γ point, dipole correction) then relaxed it for up to 12 steps, towards 0.12 eV/Å. Atoms tagged 0 stayed where the potentials put them, and those tagged 2 moved as one body. A threshold shift is the vacuum step of a blank, which is the same stack with a layer of HfO₂, less this stack's. The learned potential is poor for open 4f shells, so it melted Y in place of Gd, and only the DFT relaxation tells the two apart. There Gd is trivalent, with its 4f electrons held in the core, so their levels are left out of the gap. Our DFT code has no PAW file of Eu, Gd or Yb with 4f in the core, so VASP calculated these cells. The undoped ones are our DFT code's.", "check_against_measurements": "This method missed its check: for six elements, differences between mean shifts were 0.32 V off, where 0.25 was allowed and predicting no change gives 0.44. That supports a large change's direction, and not its size. The other quantities are unchecked. Measured with Gd alone, in other stacks: about −0.35 V from a cap of unknown dose, though +0.11 V without the gate's silicon overlayer (Caraveo-Frescas et al., Applied Physics Letters, 2012). No measured shift was compared for Li.", "limits": "There is no silicon channel, gate metal or fixed charge, and the layer was put at the interface by hand. The potentials have no explicit long-range electrostatics. PET-MAD's energies favour large dipoles more than r²SCAN's do, so it probably exaggerates differences between layers. The slab's free faces can set its gap. The melt's height is fixed by an assumed volume for each oxide, which the added thickness mostly repeats.", "note": "This is one small glass. Its step scatters from glass to glass by 0.6 to 1.2 V, depending on the layer, so only the mean of many is a prediction. A state's shares are of its weight inside VASP's PAW spheres, and another division would give other shares.", "zero_of_the_shifts": "The blank only adds HfO₂ to HfO₂, which should shift nothing, yet its vacuum step lies 0.26 ± 0.05 V from that of the stack with no layer, for an unknown cause. So the zero of these shifts is unsure by about that much, and those from the blank were mostly more negative than the measured ones.", "threshold_shift_of_all_cells_V": {"mean": -0.629, "standard_error": 0.085, "cells": 126, "mean_from_the_stack_with_no_layer": -0.366}, "r2SCAN": {"vacuum_step_hafnia_less_silica_eV": -1.5, "slab_gap_eV": 3.51, "highest_filled_state_shares": {"Si": 0.01, "O": 0.98, "Hf": 0.0, "Gd": 0.01, "Li": 0.0}, "lowest_empty_state_shares": {"Si": 0.0, "O": 0.15, "Hf": 0.85, "Gd": 0.0, "Li": 0.0}, "threshold_shift_V": -0.333, "largest_force_left_eV_per_angstrom": 0.133, "dopants": {"Gd": {"effective_coordination_number": 5.84, "oxygen_bond_angstrom": 2.311, "share_of_its_oxygens_on_Si": 0.48, "share_of_its_oxygens_on_Hf": 0.66}, "Li": {"effective_coordination_number": 2.85, "oxygen_bond_angstrom": 1.921, "share_of_its_oxygens_on_Si": 1.0, "share_of_its_oxygens_on_Hf": 0.0}}, "Si_O_Si_bridges": 41, "oxygens_on_one_Si": 14, "O_O_bonds": 0}, "structure_from_the_learned_potentials": {"cell_angstrom": [10.5, 10.5, 29.0], "elements": "Si O O O O Si O Si O O O O O O O O Si O O O O Si Si O Si Si Si Si O O O O O O O O O Si O O O Si Si O O O Si O Si Si Si Si O O Si O O O O O O O Si Si O O Si Si O Si O O Hf O O O Hf O O Hf O Hf Hf Hf O O O Hf Hf Hf O O O O O O O O O O O Hf O Hf Hf O O O Hf Hf O Hf O Hf O O O O O Hf Hf O O O O O Hf O O O O Hf Hf O Hf O O O O O O O Hf Hf O Gd O O O Gd O O Gd Gd O O Li Li O Gd O Gd", "tags": "111110011001101000000000011101110111111111001001100110110110101100000001212111111121211212121212122122221121111111212222212221112212211122221222111111111111111111", "positions_angstrom": [[1.4, 10.423, 11.701], [5.463, 2.949, 10.016], [10.458, 9.799, 12.212], [2.528, 9.4, 12.334], [4.334, 0.45, 10.462], [8.188, 0.898, 6.952], [1.486, 5.811, 5.303], [4.855, 1.859, 11.195], [1.107, 4.584, 12.587], [5.612, 6.841, 7.3], [10.018, 4.666, 8.563], [8.082, 3.108, 9.781], [0.261, 2.967, 14.339], [2.063, 1.444, 7.923], [8.64, 8.988, 10.591], [3.98, 1.221, 5.975], [5.26, 0.381, 6.546], [0.76, 6.857, 7.619], [5.217, 0.581, 8.146], [10.128, 4.132, 6.056], [8.543, 2.496, 7.279], [6.962, 6.324, 8.098], [1.515, 7.2, 6.213], [6.756, 0.891, 6.14], [4.861, 9.972, 9.254], [1.786, 5.689, 11.58], [9.232, 2.219, 10.524], [8.891, 9.975, 11.864], [9.312, 0.175, 5.978], [3.642, 2.754, 11.744], [6.832, 4.326, 11.788], [3.43, 5.586, 11.722], [3.102, 7.544, 6.426], [1.303, 7.102, 12.191], [5.936, 10.416, 14.858], [1.49, 1.409, 12.154], [6.222, 9.339, 9.845], [10.137, 3.862, 13.129], [1.544, 10.3, 10.075], [10.336, 1.689, 9.43], [6.532, 5.35, 9.365], [7.556, 10.403, 14.59], [1.259, 4.335, 6.017], [4.125, 8.691, 8.561], [1.514, 5.572, 9.975], [7.865, 5.227, 7.233], [2.407, 1.551, 6.293], [1.485, 8.5, 14.553], [1.943, 9.809, 15.395], [0.943, 5.465, 8.44], [9.067, 4.085, 7.312], [7.71, 9.15, 9.278], [7.992, 9.648, 13.186], [0.387, 9.993, 7.842], [2.179, 8.064, 13.16], [8.814, 4.612, 13.617], [1.448, 0.438, 5.597], [8.554, 0.953, 11.279], [5.913, 1.643, 12.383], [7.754, 7.709, 8.531], [9.789, 3.125, 11.718], [8.077, 10.421, 8.297], [6.756, 3.955, 10.247], [4.384, 5.938, 13.082], [0.643, 8.482, 5.66], [5.111, 9.277, 6.221], [0.287, 9.986, 6.219], [4.492, 8.036, 7.104], [2.027, 2.975, 5.559], [0.948, 0.635, 8.844], [1.867, 4.512, 7.52], [3.488, 2.58, 15.717], [8.514, 9.704, 22.158], [8.749, 4.408, 17.902], [4.633, 9.698, 23.644], [8.723, 2.688, 19.968], [10.04, 1.082, 19.477], [6.149, 8.194, 17.559], [6.053, 5.964, 15.866], [2.534, 6.153, 18.13], [8.756, 9.772, 19.931], [5.054, 7.999, 19.519], [0.679, 0.943, 23.255], [2.271, 9.539, 18.365], [7.399, 0.956, 21.875], [9.182, 6.213, 20.005], [1.052, 9.757, 16.749], [5.931, 0.95, 23.269], [4.696, 4.41, 16.097], [3.271, 6.188, 22.164], [3.638, 8.029, 18.024], [1.824, 9.69, 23.683], [5.982, 2.608, 19.698], [4.633, 6.192, 23.646], [3.56, 9.672, 20.042], [1.826, 6.188, 23.683], [3.353, 0.929, 18.073], [7.078, 6.204, 23.696], [1.828, 2.689, 23.682], [0.768, 9.92, 19.594], [4.683, 4.448, 21.681], [0.681, 7.941, 23.26], [4.679, 0.946, 21.683], [0.68, 4.441, 23.258], [2.132, 2.785, 18.502], [6.042, 2.756, 15.711], [4.636, 2.7, 23.638], [3.499, 2.671, 20.055], [4.768, 1.063, 16.082], [9.988, 8.091, 19.565], [8.194, 9.742, 15.932], [4.868, 0.903, 19.567], [4.244, 4.598, 14.033], [9.929, 4.356, 19.514], [9.926, 0.955, 21.671], [0.782, 2.695, 19.981], [9.931, 7.949, 21.676], [4.684, 7.94, 21.686], [9.884, 9.704, 23.629], [5.93, 4.45, 23.271], [8.516, 6.204, 22.164], [6.08, 6.251, 19.562], [7.401, 7.952, 21.878], [7.079, 2.702, 23.691], [7.076, 9.702, 23.688], [0.626, 1.757, 17.688], [4.966, 4.413, 19.574], [6.121, 9.718, 19.644], [2.152, 0.941, 21.867], [9.885, 6.199, 23.637], [8.742, 0.916, 17.864], [8.514, 2.705, 22.16], [3.269, 9.692, 22.165], [3.513, 6.108, 19.924], [7.582, 9.66, 17.99], [3.392, 6.098, 16.318], [9.928, 4.452, 21.675], [2.157, 7.939, 21.874], [7.401, 4.457, 21.88], [2.153, 4.44, 21.869], [3.533, 9.773, 15.81], [9.887, 2.7, 23.631], [5.932, 7.948, 23.273], [3.269, 2.692, 22.16], [8.255, 1.395, 14.513], [6.988, 3.05, 13.589], [1.182, 7.588, 18.609], [8.754, 7.998, 18.019], [5.814, 6.567, 13.065], [7.354, 2.681, 17.97], [6.003, 4.381, 17.817], [3.479, 7.23, 13.706], [10.174, 1.21, 15.768], [2.419, 2.644, 13.587], [1.11, 4.7, 18.393], [5.97, 0.794, 17.681], [3.914, 4.105, 10.499], [7.462, 5.869, 12.712], [1.563, 0.707, 14.735], [4.826, 7.742, 15.74], [3.584, 4.215, 17.996], [7.367, 6.18, 17.663]]}, "structure_after_r2SCAN": {"cell_angstrom": [10.5, 10.5, 29.0], "elements": "Si O O O O Si O Si O O O O O O O O Si O O O O Si Si O Si Si Si Si O O O O O O O O O Si O O O Si Si O O O Si O Si Si Si Si O O Si O O O O O O O Si Si O O Si Si O Si O O Hf O O O Hf O O Hf O Hf Hf Hf O O O Hf Hf Hf O O O O O O O O O O O Hf O Hf Hf O O O Hf Hf O Hf O Hf O O O O O Hf Hf O O O O O Hf O O O O Hf Hf O Hf O O O O O O O Hf Hf O Gd O O O Gd O O Gd Gd O O Li Li O Gd O Gd", "tags": "111110011001101000000000011101110111111111001001100110110110101100000001212111111121211212121212122122221121111111212222212221112212211122221222111111111111111111", "positions_angstrom": [[1.408, 10.522, 11.672], [5.477, 2.936, 9.93], [10.497, 9.857, 12.225], [2.605, 9.582, 12.313], [4.332, 0.459, 10.45], [8.188, 0.898, 6.952], [1.486, 5.811, 5.303], [4.859, 1.882, 11.122], [1.17, 4.733, 12.54], [5.612, 6.841, 7.3], [10.018, 4.666, 8.563], [8.091, 3.121, 9.711], [0.259, 3.082, 14.208], [2.063, 1.444, 7.923], [8.691, 9.049, 10.554], [3.98, 1.221, 5.975], [5.26, 0.381, 6.546], [0.76, 6.857, 7.619], [5.217, 0.581, 8.146], [10.128, 4.132, 6.056], [8.543, 2.496, 7.279], [6.962, 6.324, 8.098], [1.515, 7.2, 6.213], [6.756, 0.891, 6.14], [4.861, 9.972, 9.254], [1.889, 5.788, 11.512], [9.281, 2.298, 10.469], [8.943, 10.046, 11.812], [9.312, 0.175, 5.978], [3.644, 2.809, 11.62], [6.847, 4.399, 11.662], [3.528, 5.646, 11.603], [3.102, 7.544, 6.426], [1.466, 7.24, 12.072], [5.975, 10.481, 14.786], [1.43, 1.542, 12.009], [6.231, 9.347, 9.843], [10.175, 4.013, 13.008], [1.538, 10.288, 10.064], [10.352, 1.723, 9.378], [6.482, 5.339, 9.307], [7.589, 10.535, 14.462], [1.259, 4.335, 6.017], [4.125, 8.691, 8.561], [1.551, 5.6, 9.941], [7.865, 5.227, 7.233], [2.407, 1.551, 6.293], [1.667, 8.554, 14.48], [2.029, 9.94, 15.242], [0.943, 5.465, 8.44], [9.067, 4.085, 7.312], [7.716, 9.156, 9.268], [7.994, 9.725, 13.094], [0.387, 9.993, 7.842], [2.342, 8.18, 13.055], [8.868, 4.798, 13.467], [1.448, 0.438, 5.597], [8.64, 1.047, 11.275], [5.901, 1.711, 12.335], [7.754, 7.709, 8.531], [9.843, 3.304, 11.582], [8.077, 10.421, 8.297], [6.754, 3.951, 10.149], [4.602, 6.104, 12.842], [0.643, 8.482, 5.66], [5.111, 9.277, 6.221], [0.287, 9.986, 6.219], [4.492, 8.036, 7.104], [2.027, 2.975, 5.559], [0.948, 0.635, 8.844], [1.867, 4.512, 7.52], [3.587, 2.803, 15.579], [8.804, 9.937, 21.869], [9.029, 4.616, 17.624], [4.923, 9.93, 23.355], [9.0, 2.92, 19.701], [10.321, 1.315, 19.219], [6.395, 8.423, 17.383], [6.253, 6.219, 15.609], [2.782, 6.374, 17.89], [9.028, 10.0, 19.698], [5.314, 8.214, 19.265], [0.969, 1.176, 22.966], [2.531, 9.733, 18.09], [7.689, 1.188, 21.585], [9.456, 6.442, 19.712], [1.133, 9.943, 16.59], [6.221, 1.183, 22.979], [4.904, 4.678, 15.893], [3.561, 6.421, 21.874], [3.904, 8.225, 17.766], [2.114, 9.923, 23.393], [6.228, 2.845, 19.414], [4.924, 6.425, 23.356], [3.809, 9.897, 19.751], [2.116, 6.421, 23.393], [3.606, 1.166, 17.829], [7.369, 6.437, 23.407], [2.119, 2.922, 23.392], [1.033, 10.155, 19.315], [4.974, 4.681, 21.391], [0.972, 8.174, 22.97], [4.97, 1.178, 21.394], [0.971, 4.674, 22.969], [2.381, 3.024, 18.225], [6.134, 2.927, 15.609], [4.926, 2.933, 23.348], [3.756, 2.896, 19.778], [4.858, 1.276, 15.966], [10.266, 8.335, 19.297], [8.324, 9.926, 15.775], [5.127, 1.133, 19.318], [4.6, 4.78, 13.834], [10.188, 4.576, 19.234], [10.216, 1.188, 21.382], [1.056, 2.922, 19.711], [10.221, 8.182, 21.386], [4.974, 8.173, 21.397], [10.174, 9.937, 23.34], [6.22, 4.683, 22.981], [8.807, 6.437, 21.874], [6.342, 6.48, 19.324], [7.692, 8.185, 21.589], [7.369, 2.934, 23.401], [7.366, 9.934, 23.398], [0.868, 1.985, 17.439], [5.232, 4.656, 19.314], [6.372, 9.941, 19.458], [2.443, 1.173, 21.578], [10.175, 6.431, 23.348], [8.98, 1.11, 17.651], [8.805, 2.938, 21.87], [3.56, 9.924, 21.876], [3.785, 6.351, 19.671], [7.807, 9.886, 17.83], [3.595, 6.307, 16.073], [10.218, 4.685, 21.385], [2.447, 8.172, 21.584], [7.691, 4.69, 21.59], [2.443, 4.673, 21.579], [3.586, 9.98, 15.76], [10.177, 2.933, 23.342], [6.222, 8.181, 22.983], [3.559, 2.925, 21.871], [8.257, 1.532, 14.36], [7.003, 3.206, 13.468], [1.467, 7.821, 18.374], [9.02, 8.268, 17.788], [5.983, 6.792, 12.634], [7.576, 2.905, 17.663], [6.246, 4.661, 17.559], [3.688, 7.376, 13.509], [10.245, 1.301, 15.604], [2.439, 2.765, 13.464], [1.373, 4.928, 18.147], [6.183, 0.966, 17.47], [3.921, 4.134, 10.353], [7.613, 5.994, 12.429], [1.662, 0.8, 14.506], [5.051, 8.043, 15.531], [3.839, 4.467, 17.774], [7.658, 6.429, 17.398]]}, "run_times": ["melt and quench of 2 cells with the learned potential PET-MAD, 64 runs (162 atoms): 2,185 to 7,418 s each on 4 vCPUs (AMD EPYC, Intel Xeon).", "r²SCAN relaxation in VASP, 126 runs (162 atoms): 1,263 to 5,955 s each on 16 vCPUs (AMD EPYC, Intel Xeon).", "HSE06 single point in VASP, 4 runs (162 atoms): 1,555 to 2,656 s each on 16 vCPUs (AMD EPYC)."]}